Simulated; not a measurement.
{"formula": "MgHgO2", "space_group": "C2/c", "property": "infrared spectrum", "method": {"name": "r²SCAN, from the harmonic vibrations at Γ and the Born charges", "program": "dft", "known_error": "In our tests of r²SCAN on 200 measured infrared and Raman lines of 41 crystals, half of the frequencies were within 1.6% and nine in ten within 7%, soft ones worst, but no intensity was compared with a measurement."}, "notes": ["By symmetry, the optical modes are 3Ag + 3Bg, seen in Raman spectra alone; and 8Au + 7Bu, seen in infrared spectra alone.", "Only a few kinds of bond are examined in naming a mode's motion, so it may also stretch others.", "The lines are at their harmonic, transverse frequencies. Stability away from Γ wasn't calculated. Intensities are areas, averaged over directions and for a mole of the formula as it's written. A relative one has the largest as 100, and is null where symmetry forbids the line. Brackets give the direction of the field that is absorbed. Only the main shares of the kinetic energy are given.", "The values leave out spin–orbit coupling.", "The remaining notes are on the crystal's structure and ground state.", "The gap in r²SCAN is typically 20 to 30% too narrow, by our tests."], "values": {"infrared_active_lines": 15, "strongest_line_cm-1": 576, "its_intensity_km_per_mol": 730, "total_intensity_km_per_mol": 2192, "highest_polar_longitudinal_frequency_cm-1": 702, "lines": [{"frequency_cm-1": 45, "symmetry": "Bu (⊥ b)", "relative_intensity": 0, "raman_active": false, "kinetic_energy": "Hg 98%"}, {"frequency_cm-1": 84, "symmetry": "Au (∥ b)", "relative_intensity": 0, "raman_active": false, "kinetic_energy": "Hg 79%"}, {"frequency_cm-1": 129, "symmetry": "Bu (⊥ b)", "relative_intensity": 0, "raman_active": false, "kinetic_energy": "Mg 47%, O 31%, Hg 22%"}, {"frequency_cm-1": 135, "symmetry": "Au (∥ b)", "relative_intensity": 0, "raman_active": false, "kinetic_energy": "Hg 60%, Mg 23%, O 17%"}, {"frequency_cm-1": 143, "symmetry": "Au (∥ b)", "relative_intensity": 0, "raman_active": false, "kinetic_energy": "Hg 69%, Mg 20%"}, {"frequency_cm-1": 214, "symmetry": "Bu (⊥ b)", "relative_intensity": 5, "raman_active": false, "kinetic_energy": "Mg 74%, O 26%"}, {"frequency_cm-1": 248, "symmetry": "Ag", "relative_intensity": null, "raman_active": true, "kinetic_energy": "O 100%", "motion": "stretches Mg–O"}, {"frequency_cm-1": 262, "symmetry": "Au (∥ b)", "relative_intensity": 6, "raman_active": false, "kinetic_energy": "Mg 90%"}, {"frequency_cm-1": 280, "symmetry": "Bg", "relative_intensity": null, "raman_active": true, "kinetic_energy": "O 100%"}, {"frequency_cm-1": 285, "symmetry": "Ag", "relative_intensity": null, "raman_active": true, "kinetic_energy": "O 100%"}, {"frequency_cm-1": 319, "symmetry": "Bu (⊥ b)", "relative_intensity": 15, "raman_active": false, "kinetic_energy": "O 47%, Mg 45%", "motion": "stretches Mg–O"}, {"frequency_cm-1": 331, "symmetry": "Bu (⊥ b)", "relative_intensity": 59, "raman_active": false, "kinetic_energy": "Mg 57%, O 41%", "motion": "stretches Mg–O"}, {"frequency_cm-1": 334, "symmetry": "Au (∥ b)", "relative_intensity": 30, "raman_active": false, "kinetic_energy": "Mg 77%, O 22%", "motion": "stretches Mg–O"}, {"frequency_cm-1": 373, "symmetry": "Bg", "relative_intensity": null, "raman_active": true, "kinetic_energy": "O 100%", "motion": "stretches Mg–O"}, {"frequency_cm-1": 378, "symmetry": "Au (∥ b)", "relative_intensity": 23, "raman_active": false, "kinetic_energy": "O 77%, Mg 21%", "motion": "stretches Mg–O"}, {"frequency_cm-1": 401, "symmetry": "Au (∥ b)", "relative_intensity": 12, "raman_active": false, "kinetic_energy": "O 53%, Mg 47%", "motion": "stretches Mg–O"}, {"frequency_cm-1": 407, "symmetry": "Bu (⊥ b)", "relative_intensity": 40, "raman_active": false, "kinetic_energy": "Mg 58%, O 41%", "motion": "stretches Mg–O"}, {"frequency_cm-1": 576, "symmetry": "Bu (⊥ b)", "relative_intensity": 100, "raman_active": false, "kinetic_energy": "O 88%", "motion": "stretches Hg–O"}, {"frequency_cm-1": 576, "symmetry": "Bg", "relative_intensity": null, "raman_active": true, "kinetic_energy": "O 100%", "motion": "stretches Hg–O"}, {"frequency_cm-1": 637, "symmetry": "Ag", "relative_intensity": null, "raman_active": true, "kinetic_energy": "O 100%", "motion": "stretches Hg–O"}, {"frequency_cm-1": 639, "symmetry": "Au (∥ b)", "relative_intensity": 9, "raman_active": false, "kinetic_energy": "O 91%", "motion": "stretches Hg–O"}]}, "structure": {"cell": {"a": 12.471, "b": 3.141, "c": 5.713, "beta": 111.36}, "sites": [["Mg", "4c", 0.25, 0.25, 0], ["Hg", "4a", 0, 0, 0], ["O", "8f", 0.1598, 0.2361, 0.5985]], "relaxed_in": "r²SCAN", "starting_structure": "a calculated one from the Alexandria database"}, "ground_state": {"method": "r²SCAN", "program": "dft", "energy_above_hull_meV_per_atom": 48, "magnetic_order": "none"}, "notes_on_the_results": {"notes": ["The Born charges, as means over directions and each element's atoms, are 2.37 for Mg, 1.52 for Hg and −1.95 for O. A line's dipole needn't follow from the mean Born charges, since their principal values run from 1.96 to 2.85 for Mg, from 0.93 to 2.37 for Hg and from −2.58 to −1.54 for O.", "The remaining notes are on the crystal's structure and ground state.", "The crystal lies 48 meV per atom above another structure of this formula, one built by analogy with a form of CaHgO₂, in space group R-3m."]}, "run_times": {"this_property": ["r²SCAN DFPT Γ-point phonons, permittivity and Born charges with their ground state (8 atoms, 160 k-points, further k-points of its own for the field's response): 24 s on 16 vCPUs (AMD EPYC)."]}}